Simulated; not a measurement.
{"formula": "VPd12Al3", "space_group": "P4/mmm", "property": "Bader charges", "method": {"name": "r²SCAN, with Bader's analysis of the density", "program": "our DFT code", "known_error": "In our tests on over 100 crystals, our DFT code's and VASP's mean charges of an element differed by 0.01 e in the median, and by about 0.3 e at most, in perchlorates, where our DFT code's match a calculation with all the electrons."}, "notes": ["Sites are numbered by element in the order of the structure's list, and are given only where an element's atoms differ by 0.05 e or more.", "A Bader charge is not an oxidation state: in a salt it's usually smaller, and in an alloy it also counts how the atoms share the space.", "Our own script averages the atoms' charges, and gives any maximum of the density on a bond between two like atoms of a non-metal or metalloid to those atoms.", "Electrons between the atoms, as in an electride, count as an atom's unless the density has a maximum there.", "The remaining notes are on the crystal's structure and ground state.", "r²SCAN can give a metal moments that are too large, or that the real one lacks, and can choose the wrong order."], "structure": {"cell": {"a": 3.869, "c": 15.497}, "sites": [["V", "1a", 0, 0, 0], ["Pd", "1c", 0.5, 0.5, 0], ["Pd", "1d", 0.5, 0.5, 0.5], ["Pd", "2h", 0.5, 0.5, 0.2486], ["Pd", "4i", 0, 0.5, 0.1236], ["Pd", "4i", 0, 0.5, 0.3746], ["Al", "1b", 0, 0, 0.5], ["Al", "2g", 0, 0, 0.254]], "relaxed_in": "r²SCAN", "starting_structure": "a calculated one from the Alexandria database"}, "values": {"mean_charges_e": {"V": 1.31, "Pd": -0.54, "Al": 1.72}, "charges_of_unlike_sites_e": {"Pd1": -0.4, "Pd2": -0.6, "Pd3": -0.6, "Pd4": -0.46, "Pd5": -0.62}, "mean_basin_volumes_Å3": {"V": 9.9, "Pd": 16.7, "Al": 7.4}}, "ground_state": {"method": "r²SCAN", "program": "our DFT code", "energy_above_hull_meV_per_atom": 25, "magnetic_order": "antiferromagnetic"}, "run_times": {"this_property": ["Our DFT code, r²SCAN single point with Bader charges (32 atoms, 384 k-points, spin-polarised): 3.0 min on 16 vCPUs (Intel Xeon)."]}}